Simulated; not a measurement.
{"formula": "C9H13NO4", "space_group": "P2_1", "property": "refractive index and optical absorption", "method": {"name": "r²SCAN+rVV10 by independent particles, moved to HSE06's gap, without excitons, local fields, phonons or spin–orbit coupling", "program": "dft", "known_error": "In our tests on three crystals of molecules or rare-gas atoms the refractive index was 6 to 9% too high, partly because their relaxed cells are denser than the measured ones."}, "notes": ["Local fields, which are strong in a molecule or a molecular ion, would lower the index most along its bonds, and can halve the birefringence, though they hardly changed a carbonate's.", "The onsets rest on HSE06's gap, which is too narrow in such crystals, and leave out excitons, which lower a real edge and so take back much of that error, or reverse it. In our two tests, that gap lay 0.3 and 0.4 eV above the measured edge of absorption.", "Coordinates of k are in the reciprocal axes of the conventional cell.", "The remaining notes are on the crystal's structure and ground state.", "In a crystal of molecules, the gap in r²SCAN+rVV10 was typically 35 to 45% narrower than by G₀W₀ in our tests."], "structure": {"cell": {"a": 6.109, "b": 8.072, "c": 10.159, "beta": 105.14}, "sites": [["C", "2a", -0.0005, 0, 0.199], ["C", "2a", 0.0629, 0.7429, 0.6521], ["C", "2a", 0.0528, 0.682, 0.7883], ["C", "2a", 0.1136, 0.9946, 0.0826], ["C", "2a", 0.2317, 0.8381, 0.6361], ["C", "2a", 0.1996, 0.6532, 0.2642], ["C", "2a", 0.2116, 0.1671, 0.0882], ["C", "2a", 0.3025, 0.8231, 0.2614], ["C", "2a", 0.4523, 0.3327, 0.6587], ["H", "2a", -0.0003, 0.9666, -0.0166], ["H", "2a", 0.0198, 0.6537, 0.2101], ["H", "2a", 0.0761, 0.2072, 0.4338], ["H", "2a", 0.1501, 0.4215, 0.8164], ["H", "2a", 0.2097, 0.7116, 0.8654], ["H", "2a", 0.2345, 0.8837, 0.5363], ["H", "2a", 0.2168, 0.6146, 0.3694], ["H", "2a", 0.286, 0.5635, 0.2151], ["H", "2a", 0.3693, 0.873, 0.7232], ["H", "2a", 0.3523, 0.2447, 0.7003], ["H", "2a", 0.3876, 0.458, 0.6629], ["H", "2a", 0.4379, 0.3002, 0.5525], ["H", "2a", 0.4839, 0.8904, 1.0172], ["O", "2a", 0.1337, 0.2673, 0.172], ["O", "2a", 0.1793, 0.9474, 0.3109], ["O", "2a", 0.2808, 0.8684, 0.1191], ["O", "2a", 0.4161, 0.3762, 0.043], ["N", "2a", 0.35, 0.2094, 0.0198]], "relaxed_in": "r²SCAN+rVV10", "starting_structure": "a measured one from the Crystallography Open Database"}, "values": {"refractive_index_at_long_wavelengths": 1.59, "electronic_permittivity": 2.52, "refractive_index_at_589_nm": 1.6, "refractive_index_at_589_nm_by_polarisation": {"at 43° from c": 1.53, "along b": 1.59, "at 28° from a": 1.68}, "birefringence_at_long_wavelengths": 0.132, "birefringence_at_589_nm": 0.147, "abbe_number": 49, "onset_of_direct_absorption_at_1_per_μm_eV": 5.5, "onset_above_band_gap_eV": 0.03, "onset_of_direct_absorption_at_10_per_μm_eV": 5.6, "direct_absorption_at_589_nm_per_μm": 0, "efficiency_of_an_ideal_solar_cell_0.5_μm_thick_by_direct_absorption_percent": 0.0}, "ground_state": {"method": "r²SCAN+rVV10", "program": "dft", "energy_above_hull_meV_per_atom": 300, "magnetic_order": "none"}, "notes_on_the_results": {"notes": ["Every transition is moved up by 1.20 eV, which makes the least direct gap 5.46 eV, as in HSE06. That is also its band gap.", "The transition across r²SCAN+rVV10's least direct gap, at the zone-boundary point k = (0, 0, 0.5), is forbidden or nearly so: its Kane energy 2|p|²/m is under 0.01 eV. The first transition at that point whose mean Kane energy is 1 eV or more lies 1.25 eV higher.", "Some polarisation reaches 1 per μm at 5.48 eV, and at 6.99 eV all of them do, a spread of 1.51 eV. The first polarisation lies at 27° from a and the last at 32° from c, 80° apart.", "Up to 12 eV, the mean ε₂, smoothed by 0.1 eV, has peaks of 0.52 at 5.7 eV, 1.8 at 6.3 eV and 1.7 at 6.8 eV.", "The remaining notes are on the crystal's structure and ground state.", "Its volume ends 8% smaller than in the measured structure from which it began. The calculation leaves out thermal and zero-point expansion."]}, "run_times": {"this_property": ["HSE06 single point with band energies (54 atoms, 12 k-points, bands at 6 k-points): 18 s on 16 vCPUs (AMD EPYC).", "r²SCAN+rVV10 single point with independent-particle optics (54 atoms, 36 k-points, 201 bands, k·p interpolation between the k-points): 33 s on 16 vCPUs (AMD EPYC).", "r²SCAN+rVV10 single point with independent-particle optics (54 atoms, 36 k-points, 1 k-point for the optics, 79 empty bands): 21 s on 16 vCPUs (AMD EPYC).", "Together these used 19 vCPU-minutes."]}}